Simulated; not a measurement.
{"film": "amorphous Ga–Zn oxide (Ga:Zn = 1:2)", "defect": "one H in an oxygen vacancy", "method": "Plane-wave PAW DFT in VASP 6.6.1, with the potentials In_d, Ga_d_GW, Zn, O and H, at 450 eV, in a periodic amorphous cell of about 72 metal atoms, made self-consistent at the one k-point (¼, ¼, ¼). Each run begins with a rough one in PBEsol, which in a charged cell gives a BRMIX warning, as it starts from neutral atoms. Every run is a single point at a structure that r²SCAN relaxed in our DFT code, in a cell that a learned potential had quenched. A defect's structure is a minimum from a search about one site. It needn't be the lowest there, nor its charge the stable one. The cell has one defect for about 100 O, and a uniform background cancels any charge. Its O are matched to the perfect film's by the least movement, which also names any vacant site, and a distance from the defect is from the nearest of that site and its H. r²SCAN and LAK are meta-GGAs, and HSE06 is a screened hybrid. A shift is a core electron's binding energy, as XPS sees it, less its element's mean in the perfect cell. An initial-state shift has no hole, and is that of the depth of r²SCAN's 1s level, for the metals too. A shift with the hole comes from the cost in total energy of taking an electron from one atom's O 1s, In 3d, Ga 2p or Zn 2p shell and out of the cell, while the valence electrons relax, without spin, and the atoms and the other core electrons are held. That cost less the 1s level's depth is set against its mean over eight O, or two atoms of that metal, drawn at random from the perfect cell, and the difference is added to the initial-state shift. A defect's cell is aligned with the perfect one on the levels of the half of the atoms that lie furthest from the defect. The atoms described are any hydroxyl's O, the nearest metal to any H on metal and, where electrons are trapped, the nearby metal or pair of metals whose spheres gain most s electrons in r²SCAN. Beside an H, those must also match the metals that hold the electrons in our DFT code. If that leaves no O or no metal, the most changed one is added, which is that within 4 Å whose 1s level the defect moves most, up or down. In, Ga and Zn count as bonded to O within 2.65, 2.35 and 2.5 Å, and to H within 2.45, 2.2 and 2.25, and H to O within 1.3.", "film's_making": "The film is modelled by 7 cubic, periodic and stoichiometric cells of 156 atoms, with no surface and no hydrogen of their own. A learned potential cooled each from a melt, at 30 K/ps from 1,900 to 700 K, at no pressure. Most compositions were cooled more slowly, but those like this one then tend to crystallise. 1 more of this film's cells was dropped for beginning to crystallise. r²SCAN relaxed the cells to zero pressure, though a cube keeps a shear stress of about 1 GPa, and aged them: it put a vacancy (neutral, and +2) or a proton at each O, or a hydride beside each metal atom, relaxed, undid that and relaxed again, and kept any form that was over 0.04 eV lower with no O–O or metal–metal bond. A wider search can still find lower ones. A sputtered or ALD film isn't made so, and its structure may differ.", "known_errors": "An initial-state shift can have the wrong sign beside a defect: in our first 450 or so defects, r²SCAN's hole added 0.4 to 1.0 eV at a hydroxyl, and took 0.3 to 1.0 eV from a metal with trapped electrons, 0.2 ± 0.1 from a hydride's metal and 0.1 ± 0.2 from an O beside a vacancy. Beside a charged defect that was alone, with no free carriers, the shifts would be roughly 0.2 eV higher for each positive charge and lower for each negative one, which can be 100% of them, and that isn't added. The few drawn atoms leave the zero of the shifts with a hole unsure by about 0.04 eV, or 8% of a shift of 0.5 eV. In five defects' cells, a cutoff of 600 eV or four k-points moved r²SCAN's shifts by at most 0.01 eV, or 2% of their mean size. Between gases, such shifts were within about 5% of those of PySCF with all electrons, though each metal had only two or three gases. No larger cell was tried, and no second code has repeated a film.", "lab_check": "Against hydroxyls' measured O 1s shifts in eight crystalline hydroxides and oxyhydroxides, r²SCAN's were 14% (0.16 eV) off on average, mostly too small, which passes our bar of 25%. LAK's and HSE06's were 12% off. In amorphous InGaZnO₄, ZnGa₂O₄ and ZnAl₂O₄, seven separations of O 1s from a metal's line, less the same in that metal's own oxide, were 92% (0.23 eV) off in r²SCAN, which misses that bar, though the sources themselves scatter by 0.1 to 0.3 eV. The shifts of metal–metal bonds in GaSe and InSe had the right sign and were 33% too small, but are too few for a test. No shift at a vacancy or a hydride was checked.", "series": "XPS shifts: single H atoms in oxygen vacancies in amorphous Ga–Zn oxide (Ga:Zn = 1:2)", "cell": {"name": "cell 4, site 120", "atoms_with_no_defect": "Ga24 Zn48 O84", "side_Å": 12.56, "film's_density_g/cm³": 5.14}, "charge": "−1", "hydrogen_is": "H on metal", "metals_about_the_vacant_site_in_the_perfect_film": "Zn4", "atoms_within_4_Å_of_the_defect_or_described_below,_by_their_numbers_in_this_cell,_xyz_in_Å": "the vacant site: 0.11 -0.15 -0.39; H 155: 0.00 0.00 0.00; Zn 39: -0.89 -1.36 0.32; Zn 44: 0.73 1.13 1.04; Zn 26: -0.06 -1.28 -2.38; O 136: 1.41 -2.08 -1.53; O 92: 2.24 -0.35 1.30; O 78: -1.77 2.00 0.18; Zn 29: 2.67 -1.02 -0.46; O 106: -1.41 -2.30 -1.25; O 150: -2.82 -0.96 0.74; O 79: -0.74 -2.15 2.10; Zn 63: 1.15 -1.78 2.46; O 130: 1.77 2.68 0.48; O 114: 0.42 1.46 2.89; O 103: -1.23 -0.23 -3.39; Zn 64: -2.03 1.92 -1.81; Ga 12: -3.14 0.89 0.66; O 148: -0.32 2.49 -2.49; O 96: 3.48 0.42 -1.49; Zn 59: 1.05 3.26 -1.46; Ga 17: 2.54 1.29 -2.92; Zn 55: -2.44 -1.21 2.66; O 141: -3.50 0.65 -1.38; O 109: -2.70 0.82 2.72; Zn 69: 0.20 1.17 -4.08", "about_this_form": ["A wider search in r²SCAN has since found a lower form at this site and charge.", "In r²SCAN this form's highest filled level lies over the conduction edge or within 0.3 eV of it, so in a larger cell the band may take its electrons.", "Its H is bonded as at charge +1, and metals nearby trap the two further electrons. Except in Ga-rich films with no In, such forms nearly always lie over their site's form at +1 in HSE06, even with the Fermi level at the conduction edge.", "The film doesn't go back once this defect is undone, so its changes include a lasting rearrangement."], "atoms": [{"line": "O 1s of atom 78", "is": "the most changed O within 4 Å", "neighbours_(and_how_many_O_each_metal_has)": "Ga at 1.83 Å (5 O), Zn at 1.86 Å (4 O), Zn at 2.01 Å (4 O)", "from_the_defect_Å": 2.68, "in_the_perfect_film": "Ga at 1.87 Å (5 O), Zn at 1.89 Å (4 O), Zn at 2.08 Å (4 O), Zn at 2.18 Å (4 O)", "moved_from_there_Å": 0.11, "initial-state_shift_in_r²SCAN_eV": -0.21, "of_which_the_change_from_the_perfect_film_eV": -0.65, "shift_with_the_hole_eV": {"r²SCAN": -0.24, "LAK": -0.26, "HSE06": -0.22}}, {"line": "Zn 2p of atom 39", "is": "the nearest metal to an H on metal", "neighbours": "O at 1.90, 1.95 and 2.01 Å; H at 1.66 Å; nearest metal Zn at 2.81 Å", "from_the_defect_Å": 1.66, "in_the_perfect_film": "O at 1.90, 1.91, 1.96 and 2.04 Å; nearest metal Zn at 2.71 Å", "moved_from_there_Å": 0.26, "initial-state_shift_in_r²SCAN_eV": 0.64, "of_which_the_change_from_the_perfect_film_eV": 0.6, "shift_with_the_hole_eV": {"r²SCAN": 0.28, "LAK": 0.24, "HSE06": 0.27}}, {"line": "Ga 2p of atom 17", "is": "a metal with a share of the trapped electrons", "neighbours": "O at 1.92, 1.92 and 1.98 Å; nearest metal Zn at 2.62 Å", "from_the_defect_Å": 3.78, "in_the_perfect_film": "O at 1.84, 1.85, 1.86 and 1.88 Å; nearest metal Ga at 2.74 Å", "moved_from_there_Å": 0.46, "s_electrons_gained_in_r²SCAN": 0.16, "initial-state_shift_in_r²SCAN_eV": -0.46, "of_which_the_change_from_the_perfect_film_eV": -0.67, "shift_with_the_hole_eV": {"r²SCAN": -1.09, "LAK": -1.14, "HSE06": -1.21}}], "other_atoms_within_4_Å": {"columns": "the atom (and its neighbours), its distance from the defect in Å, its initial-state shift in r²SCAN, and the change in that from the perfect film, in eV", "rows": ["Zn 44 (3 O and 1 H, was 4 O) 1.70 0.41 0.64", "Zn 26 (3 O, was 4 O) 2.29 0.89 0.70", "O 136 (GaZn2, was GaZn3) 2.60 0.06 0.02", "O 92 (GaZn3, was GaZn2) 2.61 0.23 0.53", "Zn 29 (4 O, was 5 O) 2.71 -0.09 0.15", "O 106 (GaZn3) 2.77 -0.26 -0.24", "O 150 (GaZn3) 3.07 0.08 -0.08", "O 79 (Zn4) 3.10 0.30 0.08", "Zn 63 (4 O) 3.24 -0.18 -0.25", "O 130 (GaZn3) 3.25 0.14 -0.05", "O 114 (GaZn2) 3.27 -0.23 -0.08", "O 103 (GaZn2) 3.29 -0.02 -0.23", "Zn 64 (4 O) 3.30 -0.36 -0.20", "Ga 12 (5 O) 3.33 -0.10 -0.28", "O 148 (Zn4) 3.39 -0.46 -0.35", "O 96 (GaZn3) 3.58 -0.28 -0.59", "Zn 59 (4 O) 3.70 -0.11 -0.12", "Zn 55 (4 O) 3.80 0.19 -0.03", "O 141 (Ga2Zn2) 3.82 -0.04 -0.13", "O 109 (Ga2Zn2) 3.92 0.15 -0.05", "Zn 69 (4 O) 3.92 -0.17 -0.14"]}, "initial-state_shifts_in_r²SCAN_of_the_cell's_83_O": {"mean_change_from_the_perfect_film_of_the_13_within_4_Å_eV": -0.14, "greatest_eV": {"here": 1.08, "at_the_same_sites_in_the_perfect_film": 0.81}, "number_over_+0.8_eV": {"here": 1, "at_the_same_sites_in_the_perfect_film": 1}}, "rough_addition_to_the_shifts_beside_the_defect_if_it_were_alone,_with_no_background_or_free_carriers,_as_a_point_charge_in_the_film's_calculated_static_permittivity_eV": -0.26, "mean_seconds_for_one_hole_on_16_vCPUs,_with_the_last_two_starting_from_r²SCAN's_orbitals": {"the start in PBEsol": 297, "r²SCAN": 280, "LAK": 313, "HSE06": 2383}, "run_times": ["r²SCAN ground state, with core levels and field gradients, in VASP, 2 runs (156 atoms): 521 to 530 s each on 16 vCPUs (AMD EPYC, Intel Xeon).", "single points with a core hole in r²SCAN, then LAK, then HSE06, in VASP, 3 runs (156 atoms): 2,867 to 3,660 s each on 16 vCPUs (AMD EPYC, Intel Xeon).", "LAK ground state, with core levels and field gradients, in VASP (156 atoms): 579 s on 16 vCPUs (AMD EPYC).", "HSE06 ground state, with core levels and field gradients, in VASP (156 atoms): 3,900 s on 16 vCPUs (Intel Xeon)."]}